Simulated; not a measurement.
{"formula": "Pd4Pt4Ag", "space_group": "I4/mmm", "property": "electric field gradients and quadrupole couplings", "method": {"name": "r²SCAN", "program": "our DFT code", "known_error": "These runs use's own PAW data, which differ from the ground state's."}, "notes": ["The gradients are for atoms at rest. Vzz is the tensor's principal value of largest size. A coupling is the size of eQVzz/h, for the isotope's tabulated quadrupole moment Q (Stone, IAEA, INDC(NDS)-0833, 2021).", "Spin–orbit coupling is left out, which can move the gradients at and beside Pt. In our tests it moved some heavy elements' by next to nothing, and Bi's in Bi₂Se₃ by over half.", "We haven't compared a gradient at Pt with measurement, so the known error doesn't cover it."], "caution": "Some of these results are doubtful; see the notes after them.", "structure": {"cell": {"a": 8.409, "c": 3.885}, "sites": [["Pd", "8h", 0.3327, 0.3327, 0], ["Pt", "8i", 0.3349, 0, 0], ["Ag", "2a", 0, 0, 0]], "relaxed_in": "r²SCAN", "starting_structure": "a calculated one from the Alexandria database"}, "values": {"sites": {"Pd": {"Vzz_1e21_V_per_m2": 3.14, "asymmetry": 0.67, "isotope": "105Pd", "quadrupole_coupling_size_MHz": 50.2, "highest_NQR_line_MHz": 14.0}, "Pt": {"Vzz_1e21_V_per_m2": -3.94, "asymmetry": 0.22, "Vzz_axis": "at right angles to c (along its bonds to Ag and Pt)"}, "Ag": {"Vzz_1e21_V_per_m2": 0.41, "asymmetry": 0.0}}}, "ground_state": {"method": "r²SCAN", "program": "our DFT code", "energy_above_hull_meV_per_atom": 31, "magnetic_order": "none"}, "notes_on_the_results": {"notes": ["By Löwdin's projections in our DFT code, Pt's d orbitals hold 8.99 electrons, and dxy + dx²−y² − (dxz + dyz)/2 − dz² is −0.06, with z along the axis of Vzz. These counts move charge from anions to cations, so they compare only between sites with like neighbours, and to about 0.03 electron. A positive imbalance makes Vzz more positive, but uneven p orbitals, which aren't counted, often outweigh it.", "The gradient at Pd and Pt is what is left of large parts that cancel. In our repeats of gradients over 0.3 × 10²¹ V/m² that passed our other checks, our DFT code's and VASP's sizes differed by over a quarter at 3 of 36 sites of Pd.", "At Pd and Ag, a coarser mesh of k-points may change the gradient by up to a quarter, or by 0.04 × 10²¹ V/m² where it is small."]}, "run_times": {"this_property": ["Our DFT code, r²SCAN single point with electric field gradients (9 atoms, 3,000 k-points): 1.9 min on 4 vCPUs (Intel Xeon).", "Our DFT code, r²SCAN single point with electric field gradients on a coarser k-mesh as a check (9 atoms, 1,440 k-points): 31 s on 4 vCPUs (Intel Xeon).", "Our DFT code, r²SCAN single point (9 atoms, 648 k-points): 25 s on 4 vCPUs (AMD EPYC).", "Together these used 11 vCPU-minutes."]}}